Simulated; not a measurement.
{"material": "amorphous Si₀.₉Y₀.₁O₁.₉₅ on Ge", "family": "amorphous insulators on silicon, germanium and other cubic channels", "design": {"channel": "Ge", "host": "Si", "guest": "Y", "share": 0.1, "nitrogen": 0}, "what": "one cell of amorphous Si₀.₉Y₀.₁O₁.₉₅", "formula": "Y4O76Si35", "method": "Quenched from the melt with the learned potential PET-MAD, which also gave the vibrations, and relaxed with its cell in r²SCAN (our DFT code). The gap with vibrations is from one snapshot, so its difference from the gap at rest is noisy. A gap is at Γ. It passes over one filled level for every 20 anions, and up to as many empty ones that are spread over fewer than ten atoms. The optical permittivity is from r²SCAN in VASP.", "check_against_measurements": {"summary": "This method failed its check, against internal photoemission from one group on 12 channels and photoemission from seven groups on silicon. Between channels, a change in the insulator's conduction edge over the channel's valence edge was 0.68 eV off (root mean square), where 0.5 was allowed and predicting no change gives 0.70. A change of insulator was 0.69 eV off for electrons, against 0.64, and 0.87 for holes, against 0.92. Without silica, both were about twice as far off as predicting no change. Against internal photoemission, the conduction edges of insulators other than silica lay 0.5 eV too low on silicon, on average, and 0.5 eV too high on germanium. Barriers for holes were 0.7 eV too high on average, and Al₂O₃'s and HfO₂'s on silicon 0.9 to 2.3 eV too high. Nine of the alloy channels weren't compared, SiGe among them. The channel's gap, which the barrier for electrons subtracts, is unchecked, as are the density, the permittivity and the bonds.", "properties": {}}, "caveats": ["By our own rule, a cell is partly crystallised if its cations' strongest Bragg peak is over half a perfect crystal's. Glassy ones have 0.15 to 0.4 of it, and some lie between.", "The hybrid's gaps of these glasses can miss those of real films by about 2 eV either way. Silica's is 9.9 eV against a measured 8.9 (Afanas'ev and Stesmans, 2000)."], "quench_ps": 13.8, "partly_crystallised": false, "density_g_cm3": 2.456, "optical_permittivity_zz": 2.234, "gap_ev": {"r2scan": 6.113, "hse06": 6.718, "dielectric_dependent_pbe0": 9.498, "dielectric_dependent_pbe0_with_vibrations": 8.472}, "cations": {"Si": {"anions_around": 4.0, "median_bond_angstrom": 1.62}, "Y": {"anions_around": 5.5, "median_bond_angstrom": 2.315}}, "largest_force_left_ev_angstrom": 0.04, "structure_from_learned_potential": {"lattice_angstrom": [[11.929, 0.0, 0.0], [0.0, 11.929, 0.0], [0.0, 0.0, 11.929]], "sites_fractional": [["O", 0.0948, 0.2976, 0.8936], ["Si", 0.5503, 0.5403, 0.2703], ["Y", 0.4583, 0.2232, 0.8902], ["O", 0.1009, 0.0526, 0.0229], ["O", 0.8457, 0.6979, 0.5815], ["O", 0.7576, 0.0358, 0.4421], ["O", 0.4061, 0.1581, 0.7365], ["Si", 0.9929, 0.2329, 0.835], ["O", 0.3571, 0.7132, 0.401], ["O", 0.15, 0.023, 0.2303], ["O", 0.4749, 0.9769, 0.1723], ["O", 0.9297, 0.0817, 0.5597], ["O", 0.3765, 0.3312, 0.202], ["O", 0.8325, 0.5456, 0.9873], ["O", 0.3, 0.9606, 0.6873], ["Si", 0.47, 0.683, 0.4686], ["O", 0.5476, 0.7895, 0.5131], ["O", 0.1308, 0.8994, 0.8557], ["O", 0.1839, 0.4441, 0.759], ["O", 0.8653, 0.9543, 0.0686], ["Si", 0.6629, 0.1012, 0.3688], ["Si", 0.1231, 0.7404, 0.1534], ["Si", 0.443, 0.0077, 0.3004], ["O", 0.902, 0.4761, 0.4958], ["Si", 0.7792, 0.6346, 0.6815], ["O", 0.2623, 0.2862, 0.4707], ["Si", 0.3829, 0.2021, 0.178], ["Si", 0.8841, 0.7331, 0.4573], ["Si", 0.1114, 0.4999, 0.0939], ["O", 0.8401, 0.5369, 0.2064], ["O", 0.4335, 0.5384, 0.1993], ["O", 0.9056, 0.7538, 0.9747], ["O", 0.7183, 0.1256, 0.2491], ["O", 0.997, 0.2517, 0.7007], ["O", 0.7978, 0.1449, 0.0136], ["Si", 0.016, 0.3207, 0.3636], ["O", 0.2837, 0.9409, 0.0788], ["O", 0.2382, 0.6568, 0.7074], ["O", 0.1892, 0.7672, 0.2704], ["Si", 0.7648, 0.0107, 0.9934], ["O", 0.7337, 0.9643, 0.8745], ["Si", 0.1977, 0.3898, 0.8822], ["O", 0.9967, 0.4234, 0.103], ["O", 0.2023, 0.159, 0.6443], ["Si", 0.9008, 0.824, 0.0887], ["O", 0.2275, 0.0963, 0.8489], ["O", 0.8441, 0.6522, 0.7967], ["O", 0.5847, 0.4095, 0.2951], ["Si", 0.7955, 0.4205, 0.5565], ["Si", 0.5894, 0.3508, 0.4193], ["Si", 0.8664, 0.4679, 0.0918], ["Si", 0.18, 0.1954, 0.5208], ["O", 0.5367, 0.5951, 0.3928], ["O", 0.2128, 0.4686, 0.1771], ["O", 0.162, 0.087, 0.441], ["Si", 0.5385, 0.7378, 0.6432], ["O", 0.5563, 0.0167, 0.3724], ["Si", 0.3293, 0.8134, 0.0621], ["Si", 0.809, 0.6691, 0.9267], ["O", 0.0224, 0.8304, 0.1479], ["O", 0.3072, 0.4713, 0.5871], ["O", 0.8006, 0.3444, 0.0752], ["O", 0.4886, 0.0337, 0.943], ["O", 0.386, 0.7722, 0.1803], ["O", 0.351, 0.9187, 0.3417], ["Si", 0.7665, 0.2696, 0.9569], ["Si", 0.8871, 0.0043, 0.4531], ["O", 0.8271, 0.2876, 0.5739], ["O", 0.0834, 0.2263, 0.2858], ["O", 0.9062, 0.8699, 0.4572], ["O", 0.4843, 0.8117, 0.7398], ["O", 0.6574, 0.6926, 0.6898], ["Y", 0.5798, 0.8564, 0.8899], ["O", 0.6425, 0.2767, 0.9134], ["Si", 0.0928, 0.0934, 0.326], ["O", 0.6859, 0.7187, 0.9413], ["Si", 0.341, 0.3981, 0.4817], ["O", 0.89, 0.3034, 0.3277], ["O", 0.9981, 0.6619, 0.4272], ["Y", 0.2811, 0.8136, 0.786], ["O", 0.4569, 0.6355, 0.5969], ["O", 0.065, 0.6191, 0.1401], ["O", 0.1016, 0.536, 0.5769], ["O", 0.2758, 0.1588, 0.1074], ["O", 0.3891, 0.1335, 0.295], ["Si", 0.1143, 0.0272, 0.8868], ["O", 0.4948, 0.1791, 0.0993], ["O", 0.4703, 0.3598, 0.4828], ["Si", 0.3324, 0.4537, 0.2345], ["O", 0.6239, 0.2204, 0.4197], ["Si", 0.0218, 0.5345, 0.4707], ["O", 0.8721, 0.2857, 0.8725], ["O", 0.654, 0.994, 0.0728], ["O", 0.1599, 0.4908, 0.9694], ["O", 0.3186, 0.3388, 0.9088], ["O", 0.8105, 0.7611, 0.169], ["Si", 0.2924, 0.0875, 0.7266], ["Si", 0.204, 0.0434, 0.1069], ["Si", 0.211, 0.5352, 0.6619], ["Si", 0.9388, 0.2146, 0.5882], ["O", 0.7716, 0.4992, 0.6636], ["Si", 0.3202, 0.7924, 0.2985], ["O", 0.7904, 0.6901, 0.368], ["O", 0.6435, 0.6173, 0.2097], ["O", 0.3169, 0.4669, 0.3677], ["O", 0.0018, 0.0976, 0.847], ["O", 0.96, 0.0544, 0.3424], ["O", 0.0687, 0.4446, 0.3745], ["Y", 0.8669, 0.1849, 0.192], ["Si", 0.5292, 0.0462, 0.0697], ["O", 0.4006, 0.8036, 0.9501], ["O", 0.2127, 0.7422, 0.051], ["Si", 0.7721, 0.6516, 0.2384], ["O", 0.683, 0.4215, 0.485], ["O", 0.0438, 0.2588, 0.4972]]}, "structure_after_r2scan": {"lattice_angstrom": [[11.893, 0.089, -0.347], [0.089, 11.717, -0.239], [-0.347, -0.239, 12.412]], "sites_fractional": [["O", 0.1023, 0.2943, 0.8929], ["Si", 0.5576, 0.5354, 0.2917], ["Y", 0.4697, 0.213, 0.8858], ["O", 0.1085, 0.0406, 0.9986], ["O", 0.8397, 0.7052, 0.5809], ["O", 0.7656, 0.036, 0.4366], ["O", 0.41, 0.1414, 0.7388], ["Si", 0.0005, 0.2338, 0.8239], ["O", 0.3683, 0.7181, 0.3818], ["O", 0.1335, 0.0209, 0.2075], ["O", 0.5138, 0.9793, 0.1756], ["O", 0.9449, 0.0793, 0.5538], ["O", 0.3696, 0.3372, 0.2191], ["O", 0.8445, 0.5482, 0.9723], ["O", 0.2997, 0.9459, 0.6768], ["Si", 0.4728, 0.6924, 0.4654], ["O", 0.5398, 0.7981, 0.5319], ["O", 0.1259, 0.8912, 0.8311], ["O", 0.1887, 0.4419, 0.7729], ["O", 0.84, 0.9618, 0.0966], ["Si", 0.6577, 0.1075, 0.3884], ["Si", 0.1119, 0.7556, 0.1504], ["Si", 0.4551, 0.0096, 0.29], ["O", 0.8887, 0.4788, 0.482], ["Si", 0.7876, 0.6415, 0.6815], ["O", 0.2676, 0.2756, 0.4598], ["Si", 0.3662, 0.2103, 0.1751], ["Si", 0.8881, 0.7297, 0.4645], ["Si", 0.1214, 0.5027, 0.092], ["O", 0.8518, 0.5416, 0.1877], ["O", 0.434, 0.5409, 0.2288], ["O", 0.8868, 0.767, 0.9897], ["O", 0.6844, 0.1509, 0.273], ["O", 0.0137, 0.2542, 0.6964], ["O", 0.8335, 0.1438, 0.994], ["Si", 0.0142, 0.3122, 0.3622], ["O", 0.3045, 0.968, 0.0854], ["O", 0.2274, 0.6464, 0.6995], ["O", 0.1908, 0.7702, 0.2619], ["Si", 0.7622, 0.0244, 0.0013], ["O", 0.7139, 0.9475, 0.9051], ["Si", 0.2078, 0.3827, 0.8878], ["O", 0.0072, 0.4263, 0.0896], ["O", 0.2131, 0.1489, 0.6246], ["Si", 0.8771, 0.8275, 0.1066], ["O", 0.2247, 0.0897, 0.8278], ["O", 0.8422, 0.6786, 0.7988], ["O", 0.5856, 0.4039, 0.3264], ["Si", 0.8054, 0.4235, 0.5628], ["Si", 0.5879, 0.3519, 0.4477], ["Si", 0.8773, 0.4727, 0.0752], ["Si", 0.1889, 0.1828, 0.5049], ["O", 0.5594, 0.6131, 0.4012], ["O", 0.2107, 0.4864, 0.1933], ["O", 0.1704, 0.0742, 0.4215], ["Si", 0.533, 0.7257, 0.6447], ["O", 0.5532, 0.0197, 0.3838], ["Si", 0.3153, 0.8303, 0.0561], ["Si", 0.8059, 0.6736, 0.9232], ["O", 0.9984, 0.8282, 0.1713], ["O", 0.2946, 0.4512, 0.5971], ["O", 0.8068, 0.3492, 0.0571], ["O", 0.4954, 0.0202, 0.9564], ["O", 0.3764, 0.7705, 0.1625], ["O", 0.3613, 0.921, 0.3186], ["Si", 0.7842, 0.2658, 0.9411], ["Si", 0.8961, 0.0022, 0.4484], ["O", 0.8432, 0.2891, 0.568], ["O", 0.0841, 0.221, 0.2881], ["O", 0.912, 0.8663, 0.459], ["O", 0.4796, 0.7869, 0.7471], ["O", 0.6545, 0.6712, 0.6792], ["Y", 0.561, 0.8392, 0.9003], ["O", 0.6556, 0.2615, 0.9028], ["Si", 0.0891, 0.0839, 0.3131], ["O", 0.6758, 0.7018, 0.9358], ["Si", 0.3359, 0.3943, 0.4884], ["O", 0.8871, 0.2958, 0.322], ["O", 0.0065, 0.6584, 0.4516], ["Y", 0.2745, 0.8046, 0.7742], ["O", 0.4477, 0.632, 0.5788], ["O", 0.0709, 0.629, 0.1156], ["O", 0.0841, 0.5046, 0.5912], ["O", 0.2464, 0.1797, 0.1145], ["O", 0.391, 0.1315, 0.2774], ["Si", 0.1152, 0.0214, 0.8669], ["O", 0.4674, 0.1862, 0.0918], ["O", 0.4676, 0.3647, 0.499], ["Si", 0.3287, 0.4622, 0.2561], ["O", 0.6254, 0.2202, 0.4591], ["Si", 0.0164, 0.5244, 0.4789], ["O", 0.8794, 0.2899, 0.8569], ["O", 0.6666, 0.0869, 0.0762], ["O", 0.1838, 0.4817, 0.9822], ["O", 0.3299, 0.3266, 0.9081], ["O", 0.7855, 0.7607, 0.1722], ["Si", 0.2932, 0.0763, 0.7153], ["Si", 0.1965, 0.0518, 0.0986], ["Si", 0.2011, 0.5174, 0.6688], ["Si", 0.9561, 0.2143, 0.5838], ["O", 0.8117, 0.5038, 0.6713], ["Si", 0.3248, 0.7927, 0.2813], ["O", 0.8057, 0.6827, 0.3634], ["O", 0.6493, 0.5921, 0.2206], ["O", 0.313, 0.4727, 0.3845], ["O", 0.0024, 0.0959, 0.8291], ["O", 0.9618, 0.0439, 0.3411], ["O", 0.064, 0.4388, 0.382], ["Y", 0.8159, 0.194, 0.1885], ["Si", 0.5327, 0.0615, 0.0768], ["O", 0.3766, 0.8037, 0.9467], ["O", 0.1841, 0.7918, 0.051], ["Si", 0.7745, 0.6448, 0.2381], ["O", 0.677, 0.4282, 0.5195], ["O", 0.0513, 0.2511, 0.4914]]}, "run_times": ["r²SCAN and HSE06 on the channel's crystal in our DFT code (8 atoms): 44 s on 16 vCPUs (Intel Xeon).", "melt, quench and vibrations of the glass with PET-MAD, 6 runs (115 atoms): 2,351 to 2,452 s each on 4 vCPUs (AMD EPYC).", "r²SCAN relaxation of the glass in our DFT code, 6 runs (115 atoms): 103 to 440 s each on 16 vCPUs (AMD EPYC).", "levels of the glass in our DFT code, once with HSE06 and twice with dielectric-dependent PBE0, 6 runs (115 atoms): 226 to 365 s each on 16 vCPUs (AMD EPYC).", "melt and quench of the insulator on the channel with PET-MAD, 10 runs (237 atoms): 557 to 1,557 s each on 16 vCPUs (AMD EPYC, Intel Xeon).", "r²SCAN relaxation of the stack in our DFT code, 10 runs (237 atoms): 223 to 497 s each on 16 vCPUs (AMD EPYC, Intel Xeon)."]}